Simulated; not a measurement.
{"material": "TiN on AlAs(001)", "family": "semiconductors under one contact", "design": {"semiconductor": "AlAs", "face": "(001)", "contact": "TiN"}, "name": "TiN on AlAs(001)", "semiconductor": "AlAs", "semiconductor_face": "(001)", "contact": "TiN", "contact_structure": "rock salt", "contact_space_group": "Fm-3m", "spin": "none, so any magnetic order is left out", "terminating_element": null, "segregated_element": null, "method": "Periodic cells of alternating semiconductor and contact, each with two interfaces and its own orientation of the contact, which takes the strain. The learned potential PET-MAD chose each cell's endings and arrangement. Our DFT code then relaxed all but the semiconductor's middle in r²SCAN (PAW, 480 eV). A barrier joins r²SCAN's Fermi level to the bulk's HSE06 band edges through the electrostatic potential in that middle, with spin–orbit coupling in the valence edge. It and the interface energy are means of the cell's two interfaces. The interface energy is against the bulk semiconductor and the strained contact, whose strain energy is the learned potential's, at the chemical potentials given, which are in the middle of any range that is left free, and against the pure element for any added atoms. That with no reservoir has each cell at the potentials that favour it least, of those that the two crystals allow. A relaxation has settled once its forces are under 0.12 eV/Å and the next step promises under 0.03 eV, or once they are under 0.35 eV/Å and two steps have gained under 0.03 eV.", "check_against_measurements": {"summary": "The calculated electron barriers were compared with 84 published values, for cleanly laid metals and a few silicides on 16 semiconductors, and their difference between two semiconductors under one contact was 0.42 eV off (root mean square), or 0.38 eV without two partly finished cases. Diamond, SiC, GaN and ZnO were then set aside, as their barriers had been 0.6 to 1.2 eV off in separate checks of changing the contact, and on the other eleven it was 0.30 eV off, against 0.58 eV for predicting none, with barriers that were 0.16 eV too low on average, and nearly 0.4 eV on ZnS, ZnTe and CdTe. The difference between two contacts on one III–V crystal was worse than predicting none, and so was that between two nitrides or other such compounds on Si or Ge. On Ge, counting a later comparison, six of the seven contacts that were calculated under 0.35 eV measure 0.49 to 0.60. The ordered alloys, InAs, GaSb, AlSb, AlP, BP, BAs, BeTe, CdSe, the polar faces of CdS, compound contacts on any of these but Si and Ge, hole barriers, interface energies and the effect of changing the face are unchecked.", "properties": {"electron barrier": {"bar": "missed, with an error in a change of 0.42 eV, against a bar of 0.40 and 1.50 for predicting no change, once two partly finished cases are counted", "least_change_taken_as_resolved": "0.45 eV"}}, "failed": {"a barrier's change between two contacts on one III–V crystal": "an error in a change of 0.22 eV, against a bar of 0.40 and 0.17 for predicting no change", "a barrier's change between two nitrides or other such compounds on Si or Ge": "an error in a change of 0.36 eV, against a bar of 0.40 and 0.26 for predicting no change"}}, "notes": ["with one cell, the barrier is that of the arrangement found, and another search could give a different one", "arsenic's chemical potential is against its layers as r²SCAN relaxed them, which lie much further apart than in grey arsenic", "every interface is clean and at 0 K; the search lets the outer 3 to 4 Å of each crystal mix, which for a reactive metal can take up most or all of the contact, as that may be only 11 Å thick", "the search is short and can miss the lowest arrangement, and the barriers have no image lowering or band bending", "the k-mesh is shifted to leave out the zone's centre, so states at a band's very edge aren't sampled; a negative barrier means that the Fermi level lies in the band, and its size is rough", "VASP supplied the band edges' small steps from the k-mesh to the true extrema, and the spin–orbit shift"], "electron_barrier_eV": 1.12, "hole_barrier_eV": 0.87, "hse06_band_gap_eV": 1.99, "interface_energy_J_per_m2": 1.75, "interface_energy_with_no_reservoir_J_per_m2": 2.13, "values_are": "means over the cells", "cells_without_a_result": 0, "barrier_standard_error_eV": 0.14, "barrier_standard_error_is": "from the 0.14 eV by which such a contact's cells usually scatter", "chemical_potentials_against_the_elements_eV": {"Al": -0.63, "As": -0.63, "Ti": -1.95, "N": -1.95}, "cells": [{"contact_face": "(100)", "contact_strains_percent": [-0.0, -0.0], "area_angstrom2": 80.6, "formula": "Al37As40N62Ti63", "electron_barrier_eV": 1.12, "hole_barrier_eV": 0.87, "interface_energy_J_per_m2": 1.75, "rough_electron_barriers_at_the_semiconductors_upper_and_lower_faces_from_the_field_in_its_middle_eV": [1.03, 1.22], "k_mesh": [4, 4, 1], "largest_force_eV_per_angstrom": 0.053, "relaxation_settled": true, "thickest_mixed_layer_angstrom": 0.0, "contact_atoms": 125, "contact_atoms_over_3.6_angstrom_from_the_semiconductors": 93, "structure_from_the_learned_potential": {"lattice_angstrom": [[4.014, 8.028, 0.0], [-8.028, 4.014, 0.0], [-1.993, 5.349, 37.779]], "species": ["N", "N", "N", "N", "N", "N", "N", "N", "N", "Ti", "Ti", "Ti", "Ti", "Ti", "Ti", "Ti", "Ti", "Ti", "Ti", "Ti", "Ti", "N", "N", "Ti", "Ti", "N", "N", "Ti", "Ti", "N", "N", "N", "N", "Ti", "Ti", "N", "As", "As", "As", "As", "As", "Al", "Al", "Al", "Al", "Al", "As", "As", "As", "As", "As", "Al", "Al", "Al", "Al", "Al", "As", "As", "As", "As", "As", "Al", "Al", "Al", "Al", "Al", "As", "As", "As", "As", "As", "Al", "Al", "Al", "Al", "Al", "As", "As", "As", "As", "As", "Al", "Al", "Al", "Al", "Al", "As", "As", "As", "As", "As", "Al", "Al", "Al", "Al", "Al", "As", "As", "As", "As", "As", "Al", "Al", "Al", "Al", "Al", "As", "As", "As", "As", "Al", "Al", "As", "Ti", "N", "Ti", "N", "N", "N", "N", "N", "Ti", "Ti", "Ti", "Ti", "N", "N", "Ti", "Ti", "Ti", "Ti", "Ti", "Ti", "Ti", "N", "N", "N", "N", "Ti", "Ti", "Ti", "Ti", "N", "N", "Ti", "N", "N", "N", "N", "N", "N", "N", "N", "N", "N", "N", "N", "Ti", "Ti", "Ti", "Ti", "Ti", "Ti", "Ti", "Ti", "Ti", "N", "N", "N", "N", "N", "N", "N", "N", "N", "Ti", "Ti", "Ti", "Ti", "Ti", "Ti", "Ti", "Ti", "Ti", "N", "N", "N", "N", "N", "N", "N", "N", "N", "Ti", "Ti", "Ti", "Ti", "Ti", "Ti", "Ti", "Ti", "Ti"], "cartesian_positions_angstrom": [[-6.018, 7.351, -16.104], [-2.011, 8.694, -16.099], [-2.007, 2.002, -16.091], [-4.669, 3.332, -16.079], [-7.374, 4.686, -16.082], [-4.669, 10.034, -16.08], [-3.361, 6.012, -16.079], [-0.661, 4.688, -16.079], [0.66, 7.343, -16.076], [0.006, 9.349, -16.123], [-0.01, 2.686, -16.127], [-1.35, 6.667, -16.128], [1.346, 5.368, -16.129], [-4.017, 8.025, -16.124], [-5.359, 5.322, -16.118], [-2.674, 10.728, -16.117], [2.666, 8.008, -16.112], [-2.672, 4.027, -16.111], [-2.008, 8.68, -14.113], [-6.022, 7.366, -14.117], [-2.008, 2.002, -14.084], [-1.404, 6.703, -14.038], [1.403, 5.332, -14.041], [-7.377, 4.714, -13.988], [-4.667, 3.305, -13.986], [-2.636, 10.713, -14.007], [-5.393, 5.336, -14.007], [-3.379, 6.007, -13.975], [-4.65, 10.041, -13.974], [-2.639, 4.015, -13.996], [2.638, 8.02, -13.994], [-0.002, 9.311, -13.994], [-0.0, 2.723, -13.997], [-0.647, 4.7, -13.956], [0.646, 7.331, -13.95], [-4.015, 8.024, -13.946], [-0.003, 6.024, -11.531], [-4.057, 2.97, -11.337], [0.044, 1.048, -11.335], [-4.1, 10.581, -11.244], [-3.927, 5.477, -11.242], [-2.007, 2.01, -10.036], [1.876, 6.044, -9.978], [-1.877, 5.995, -9.973], [-2.018, 10.254, -9.916], [-6.012, 5.8, -9.914], [-6.012, 7.966, -8.65], [-2.016, 8.089, -8.65], [1.879, 8.058, -8.528], [-1.878, 3.985, -8.522], [-6.019, 4.012, -8.285], [-4.014, 8.028, -7.194], [0.082, 3.991, -7.101], [-0.08, 8.051, -7.103], [-3.912, 4.007, -7.062], [3.911, 8.035, -7.064], [0.001, 10.03, -5.653], [-3.99, 6.05, -5.696], [-4.037, 10.006, -5.696], [-0.002, 2.01, -5.653], [0.001, 6.021, -5.694], [2.007, 6.021, -4.257], [-2.007, 2.007, -4.257], [-2.007, 6.021, -4.257], [-2.007, 10.034, -4.257], [-6.021, 6.021, -4.257], [2.007, 8.028, -2.838], [-2.007, 4.014, -2.838], [-2.007, 8.028, -2.838], [-6.021, 4.014, -2.838], [2.007, 4.014, -2.838], [-4.014, 8.028, -1.419], [4.014, 8.028, -1.419], [0.0, 4.014, -1.419], [0.0, 8.028, -1.419], [-4.014, 4.014, -1.419], [-4.014, 10.034, 0.0], [0.0, 2.007, 0.0], [0.0, 6.021, 0.0], [-4.014, 2.007, 0.0], [-4.014, 6.021, 0.0], [-2.007, 6.021, 1.419], [-2.007, 10.034, 1.419], [-6.021, 6.021, 1.419], [2.007, 6.021, 1.419], [-2.007, 2.007, 1.419], [-2.007, 8.028, 2.838], [-6.021, 4.014, 2.838], [2.007, 4.014, 2.838], [2.007, 8.028, 2.838], [-2.007, 4.014, 2.838], [0.0, 4.014, 4.257], [0.0, 8.028, 4.257], [-4.014, 4.014, 4.257], [-4.014, 8.028, 4.257], [0.0, 0.0, 4.257], [-0.064, 6.034, 5.709], [-4.08, 1.954, 5.661], [-3.946, 6.073, 5.663], [-3.953, 10.02, 5.711], [0.002, 2.006, 5.654], [2.003, 6.024, 7.023], [-2.053, 1.949, 7.016], [-5.973, 6.081, 7.018], [-1.976, 9.956, 7.242], [-2.038, 6.098, 7.246], [-5.675, 4.08, 8.375], [-2.348, 3.942, 8.378], [-5.908, 8.089, 8.463], [1.891, 7.971, 8.466], [0.152, 0.618, 9.063], [-0.145, 3.391, 9.067], [-1.996, 8.027, 9.118], [0.123, 8.697, 10.964], [-7.412, 4.028, 11.023], [-4.118, 7.347, 10.977], [-0.6, 3.99, 11.024], [-4.652, 2.64, 11.026], [-3.358, 5.376, 11.028], [-4.664, 9.399, 11.064], [0.666, 6.647, 11.065], [-2.698, 10.108, 11.054], [-1.3, 5.934, 11.054], [-2.701, 3.355, 11.062], [-5.312, 4.664, 11.062], [-6.0, 6.646, 11.151], [-2.011, 1.372, 11.151], [1.413, 4.692, 11.12], [2.62, 7.339, 11.123], [0.01, 2.002, 11.291], [-4.675, 2.641, 13.142], [-3.338, 5.374, 13.143], [-4.648, 9.353, 13.168], [0.648, 6.691, 13.169], [0.006, 8.683, 13.113], [-2.662, 10.033, 13.114], [-1.333, 6.008, 13.116], [-4.001, 7.358, 13.116], [-0.655, 4.017, 13.193], [-7.358, 3.999, 13.193], [-2.028, 1.344, 13.218], [-5.986, 6.672, 13.219], [-2.67, 3.357, 13.157], [-5.339, 4.656, 13.157], [-1.997, 8.022, 13.211], [2.673, 7.351, 13.185], [1.359, 4.677, 13.185], [0.009, 2.0, 13.274], [-7.347, 4.001, 15.314], [-4.674, 2.665, 15.293], [-2.002, 1.331, 15.333], [-4.668, 9.358, 15.306], [-1.998, 8.02, 15.293], [0.674, 6.682, 15.306], [-6.005, 6.682, 15.333], [-3.333, 5.348, 15.295], [-0.66, 4.012, 15.315], [-4.002, 7.354, 15.268], [-1.333, 6.019, 15.254], [1.35, 4.679, 15.289], [-5.338, 4.673, 15.279], [-2.673, 3.344, 15.279], [0.009, 2.002, 15.311], [-2.664, 10.025, 15.254], [0.004, 8.69, 15.268], [2.68, 7.351, 15.288], [-2.664, 10.026, 17.41], [0.009, 8.688, 17.416], [2.686, 7.35, 17.427], [-4.0, 7.352, 17.418], [-1.329, 6.015, 17.411], [1.35, 4.675, 17.427], [-5.34, 4.674, 17.42], [-2.665, 3.339, 17.421], [0.011, 2.0, 17.441], [-3.336, 5.345, 17.422], [-0.66, 4.012, 17.43], [-6.008, 6.684, 17.432], [-4.672, 2.672, 17.42], [-2.0, 1.333, 17.432], [-7.348, 4.005, 17.429], [-1.998, 8.022, 17.41], [0.678, 6.683, 17.424], [-4.673, 9.361, 17.425], [-1.995, 8.022, 19.521], [0.678, 6.682, 19.53], [-4.669, 9.358, 19.533], [-3.334, 5.346, 19.531], [-0.656, 4.009, 19.534], [-6.007, 6.681, 19.534], [-4.67, 2.668, 19.524], [-1.996, 1.331, 19.534], [-7.348, 4.006, 19.53], [-2.663, 3.344, 19.572], [0.009, 2.002, 19.581], [-5.34, 4.674, 19.564], [0.011, 8.691, 19.574], [2.683, 7.35, 19.574], [-2.665, 10.032, 19.564], [-1.33, 6.015, 19.573], [1.35, 4.68, 19.575], [-4.002, 7.354, 19.579]]}, "structure_relaxed_in_r2scan": {"lattice_angstrom": [[4.014, 8.028, 0.0], [-8.028, 4.014, 0.0], [-1.996, 5.347, 37.709]], "species": ["N", "N", "N", "N", "N", "N", "N", "N", "N", "Ti", "Ti", "Ti", "Ti", "Ti", "Ti", "Ti", "Ti", "Ti", "Ti", "Ti", "Ti", "N", "N", "Ti", "Ti", "N", "N", "Ti", "Ti", "N", "N", "N", "N", "Ti", "Ti", "N", "As", "As", "As", "As", "As", "Al", "Al", "Al", "Al", "Al", "As", "As", "As", "As", "As", "Al", "Al", "Al", "Al", "Al", "As", "As", "As", "As", "As", "Al", "Al", "Al", "Al", "Al", "As", "As", "As", "As", "As", "Al", "Al", "Al", "Al", "Al", "As", "As", "As", "As", "As", "Al", "Al", "Al", "Al", "Al", "As", "As", "As", "As", "As", "Al", "Al", "Al", "Al", "Al", "As", "As", "As", "As", "As", "Al", "Al", "Al", "Al", "Al", "As", "As", "As", "As", "Al", "Al", "As", "Ti", "N", "Ti", "N", "N", "N", "N", "N", "Ti", "Ti", "Ti", "Ti", "N", "N", "Ti", "Ti", "Ti", "Ti", "Ti", "Ti", "Ti", "N", "N", "N", "N", "Ti", "Ti", "Ti", "Ti", "N", "N", "Ti", "N", "N", "N", "N", "N", "N", "N", "N", "N", "N", "N", "N", "Ti", "Ti", "Ti", "Ti", "Ti", "Ti", "Ti", "Ti", "Ti", "N", "N", "N", "N", "N", "N", "N", "N", "N", "Ti", "Ti", "Ti", "Ti", "Ti", "Ti", "Ti", "Ti", "Ti", "N", "N", "N", "N", "N", "N", "N", "N", "N", "Ti", "Ti", "Ti", "Ti", "Ti", "Ti", "Ti", "Ti", "Ti"], "cartesian_positions_angstrom": [[-6.024, 7.359, -16.059], [-2.008, 8.693, -16.049], [-2.007, 2.007, -16.041], [-4.675, 3.327, -16.047], [-7.372, 4.7, -16.049], [-4.668, 10.03, -16.05], [-3.361, 6.025, -16.051], [-0.661, 4.678, -16.036], [0.658, 7.358, -16.036], [0.011, 9.355, -16.095], [-0.011, 2.687, -16.088], [-1.344, 6.651, -16.105], [1.348, 5.391, -16.101], [-4.019, 8.026, -16.093], [-5.341, 5.314, -16.098], [-2.686, 10.743, -16.102], [2.673, 7.988, -16.09], [-2.687, 4.047, -16.09], [-2.014, 8.672, -14.08], [-6.012, 7.379, -14.08], [-2.013, 2.008, -14.034], [-1.401, 6.701, -14.036], [1.399, 5.342, -14.032], [-7.366, 4.739, -13.958], [-4.681, 3.296, -13.951], [-2.638, 10.705, -14.007], [-5.391, 5.346, -14.001], [-3.382, 5.99, -13.93], [-4.651, 10.06, -13.929], [-2.649, 4.018, -13.984], [2.641, 8.021, -13.984], [-0.01, 9.315, -13.985], [0.006, 2.724, -13.983], [-0.651, 4.697, -13.93], [0.653, 7.34, -13.918], [-4.014, 8.029, -13.928], [-0.002, 6.022, -11.513], [-4.041, 2.945, -11.323], [0.025, 1.067, -11.325], [-4.104, 10.599, -11.239], [-3.926, 5.457, -11.238], [-2.007, 2.005, -10.026], [1.878, 6.045, -9.97], [-1.881, 5.996, -9.97], [-2.018, 10.242, -9.92], [-6.013, 5.812, -9.92], [-6.011, 7.965, -8.643], [-2.018, 8.089, -8.642], [1.885, 8.058, -8.52], [-1.886, 3.982, -8.522], [-6.022, 4.013, -8.3], [-4.015, 8.027, -7.187], [0.078, 3.991, -7.103], [-0.079, 8.05, -7.102], [-3.919, 4.006, -7.068], [3.918, 8.034, -7.067], [0.002, 10.031, -5.655], [-3.992, 6.047, -5.697], [-4.036, 10.007, -5.697], [-0.002, 2.01, -5.655], [-0.0, 6.02, -5.694], [2.007, 6.021, -4.257], [-2.007, 2.007, -4.257], [-2.007, 6.021, -4.257], [-2.007, 10.034, -4.257], [-6.021, 6.021, -4.257], [2.007, 8.028, -2.838], [-2.007, 4.014, -2.838], [-2.007, 8.028, -2.838], [-6.021, 4.014, -2.838], [2.007, 4.014, -2.838], [-4.014, 8.028, -1.419], [4.014, 8.028, -1.419], [0.0, 4.014, -1.419], [0.0, 8.028, -1.419], [-4.014, 4.014, -1.419], [-4.014, 10.034, 0.0], [0.0, 2.007, 0.0], [0.0, 6.021, 0.0], [-4.014, 2.007, 0.0], [-4.014, 6.021, 0.0], [-2.007, 6.021, 1.419], [-2.007, 10.034, 1.419], [-6.021, 6.021, 1.419], [2.007, 6.021, 1.419], [-2.007, 2.007, 1.419], [-2.007, 8.028, 2.838], [-6.021, 4.014, 2.838], [2.007, 4.014, 2.838], [2.007, 8.028, 2.838], [-2.007, 4.014, 2.838], [0.0, 4.014, 4.257], [0.0, 8.028, 4.257], [-4.014, 4.014, 4.257], [-4.014, 8.028, 4.257], [0.0, 0.0, 4.257], [-0.059, 6.034, 5.711], [-4.086, 1.955, 5.662], [-3.938, 6.072, 5.662], [-3.954, 10.021, 5.712], [0.002, 2.006, 5.666], [2.007, 6.02, 7.032], [-2.067, 1.941, 7.018], [-5.956, 6.084, 7.018], [-1.982, 9.94, 7.257], [-2.028, 6.112, 7.258], [-5.655, 4.078, 8.363], [-2.363, 3.946, 8.365], [-5.894, 8.085, 8.48], [1.884, 7.969, 8.483], [0.164, 0.585, 9.056], [-0.155, 3.422, 9.057], [-2.001, 8.024, 9.09], [0.12, 8.698, 10.974], [-7.42, 4.022, 11.016], [-4.114, 7.344, 10.98], [-0.591, 3.995, 11.018], [-4.67, 2.632, 11.04], [-3.34, 5.386, 11.042], [-4.645, 9.385, 11.087], [0.649, 6.659, 11.086], [-2.71, 10.128, 11.072], [-1.285, 5.917, 11.073], [-2.724, 3.36, 11.046], [-5.289, 4.657, 11.045], [-6.001, 6.645, 11.165], [-2.008, 1.373, 11.166], [1.428, 4.717, 11.117], [2.605, 7.314, 11.12], [0.009, 2.002, 11.273], [-4.67, 2.645, 13.166], [-3.341, 5.37, 13.167], [-4.65, 9.345, 13.196], [0.653, 6.699, 13.196], [-0.004, 8.686, 13.11], [-2.666, 10.038, 13.11], [-1.331, 6.006, 13.109], [-3.99, 7.358, 13.11], [-0.647, 4.003, 13.188], [-7.36, 4.014, 13.184], [-2.047, 1.34, 13.22], [-5.964, 6.678, 13.218], [-2.672, 3.355, 13.144], [-5.337, 4.662, 13.146], [-1.997, 8.022, 13.25], [2.675, 7.349, 13.17], [1.358, 4.682, 13.17], [0.009, 2.001, 13.257], [-7.347, 3.998, 15.295], [-4.671, 2.677, 15.282], [-2.007, 1.332, 15.312], [-4.678, 9.364, 15.294], [-1.998, 8.021, 15.281], [0.682, 6.681, 15.294], [-6.001, 6.685, 15.312], [-3.336, 5.342, 15.284], [-0.664, 4.017, 15.297], [-3.997, 7.354, 15.279], [-1.33, 6.021, 15.276], [1.346, 4.666, 15.305], [-5.351, 4.672, 15.301], [-2.66, 3.342, 15.3], [0.011, 2.001, 15.29], [-2.663, 10.024, 15.277], [-0.0, 8.692, 15.28], [2.686, 7.364, 15.308], [-2.666, 10.029, 17.396], [0.01, 8.692, 17.408], [2.687, 7.352, 17.409], [-4.004, 7.351, 17.409], [-1.328, 6.013, 17.398], [1.346, 4.678, 17.409], [-5.341, 4.676, 17.403], [-2.668, 3.34, 17.404], [0.01, 2.002, 17.418], [-3.336, 5.346, 17.4], [-0.657, 4.006, 17.412], [-6.01, 6.68, 17.408], [-4.674, 2.673, 17.398], [-1.996, 1.336, 17.404], [-7.35, 4.011, 17.414], [-1.999, 8.022, 17.378], [0.676, 6.683, 17.398], [-4.671, 9.358, 17.399], [-1.996, 8.026, 19.498], [0.672, 6.687, 19.507], [-4.668, 9.354, 19.51], [-3.336, 5.354, 19.509], [-0.656, 4.007, 19.511], [-6.011, 6.682, 19.512], [-4.673, 2.666, 19.505], [-1.999, 1.332, 19.512], [-7.351, 4.01, 19.512], [-2.668, 3.348, 19.506], [0.003, 1.998, 19.536], [-5.336, 4.67, 19.5], [0.016, 8.69, 19.534], [2.678, 7.339, 19.506], [-2.667, 10.036, 19.509], [-1.334, 6.014, 19.52], [1.355, 4.686, 19.512], [-4.004, 7.355, 19.542]]}}], "notes_on_the_results": {"notes": ["the search could add or remove atoms at the chemical potentials given, as if from a reservoir, and the interface energy includes what that gained; had the two crystals been their only source, with pure elements left over, the same cells would give 2.13 J/m², or less if those elements reacted in turn"]}, "run_times": ["structure search with the learned potential PET-MAD, 6 runs (121 to 225 atoms): 548 to 1,075 s each on 16 vCPUs (AMD EPYC).", "r²SCAN relaxation in our DFT code (202 atoms): 330 s on 16 vCPUs (AMD EPYC).", "r²SCAN single point in our DFT code (202 atoms): 936 s on 60 vCPUs (Intel Xeon)."]}